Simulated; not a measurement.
{"formula": "Sr2MnAlO6", "space_group": "Fm-3m", "property": "orbital make-up of the electronic states", "method": {"name": "r²SCAN+U (U = 1.7 eV on Mn), with Löwdin's projections of the states", "program": "our DFT code", "known_error": "In our tests on eleven compounds of Cr to Ni, VASP's U, which acts on other orbitals than our DFT code's, gave the d states 1 to 9 points more of the valence edge, in one made the lowest empty state another band's, and moved the d states' centre up by up to 0.4 eV and the anion's p down by up to 0.6 in the five where those were compared, while another choice of orbitals often changes a share by 10 to 60% of itself."}, "notes": ["Our DFT code projects the states on free atoms' orbitals, made orthogonal by Löwdin's method, and our own script averages over energy, so counts and shares are approximate.", "A shell's centre is the mean energy of the middle 80% of its filled states, over all its element's atoms, and its marks are the means around their 10% and 90% points. Its count includes its share of the bonds, so a formally empty shell has one too.", "What a shell has below the lowest energy that is counted, as in the 2s bands of N, O and F, is left out, so its count can be short.", "Energies are from the Fermi level, and states are counted down to −12 eV. A shell may have gaps between its marks, so its centre is a mean and needn't be a level. Weight in a distant band can pull a mark far out, and the centre too.", "The U lowers the filled states of the shell that it acts on and raises the empty ones, so these figures depend on its size.", "Densities of states are of both spins, and are converged to about 5%, except beside narrow peaks and in dips. Those at the Fermi level are averaged over about 0.1 eV, so beside a steep edge they take in its tail.", "The rest of the states lies in shells that aren't named, such as most elements' outer s, or in no orbital, as between the atoms. Most metals' empty p shells aren't projected on, so their neighbours' counts and shares take in part of that weight.", "The empty d shell of Sr is projected on for the shares, and not for the counts.", "The d shell of Sr is wide enough to take in part of the neighbours' states, so its weight at the Fermi level can be too high.", "The remaining notes are on the crystal's structure and ground state.", "r²SCAN+U can choose the wrong magnetic order, or give one to a crystal that really has none."], "caution": "The crystal's structure or ground state is in some doubt; see the notes after the results.", "values": {"filled_shells": {"Mn 3d": {"electrons_per_atom": 4.8, "centre_eV": -3.83, "lower_mark_eV": -5.3, "upper_mark_eV": -0.9}, "Al 3p": {"electrons_per_atom": 0.6, "centre_eV": -4.03, "lower_mark_eV": -5.1, "upper_mark_eV": -1.5}, "O 2p": {"electrons_per_atom": 5.1, "centre_eV": -2.24, "lower_mark_eV": -4.9, "upper_mark_eV": -0.5}}, "states_at_the_fermi_level_per_eV_per_atom": 0.24, "mean_states_per_eV_per_atom_in_ranges_from_the_fermi_level": {"−1.5 to 0 eV": 0.9, "−0.3 to 0 eV": 0.46, "0 to 0.3 eV": 0.2, "0 to 1.5 eV": 0.067}, "shares_at_the_fermi_level_percent": {"O 2p": 95, "Sr 4d": 2, "Mn 3d": 1, "the rest": 1}, "states_at_the_fermi_level_per_eV_per_atom_of_its_element": {"Sr 4d": 0.029, "Mn 3d": 0.012, "Al 3p": 0.008, "O 2p": 0.38}}, "structure": {"cell": {"a": 7.601}, "sites": [["Sr", "8c", 0.25, 0.25, 0.25], ["Mn", "4a", 0, 0, 0], ["Al", "4b", 0.5, 0.5, 0.5], ["O", "24e", 0.2496, 0, 0]], "relaxed_in": "r²SCAN+U (U = 1.7 eV on Mn)", "starting_structure": "a calculated one from the Alexandria database"}, "ground_state": {"method": "r²SCAN+U", "program": "our DFT code", "energy_above_hull_meV_per_atom": 43, "magnetic_order": "ferromagnetic"}, "notes_on_the_results": {"notes": ["Within 1.5 eV of the Fermi level the density of states, per eV and atom and averaged over about 0.1 eV, is highest (1.56) at −0.50 eV. It stays above half of that from −0.72 to −0.33 eV. Within 1.5 eV of the Fermi level it is lowest (0.000) at +1.25 eV.", "The remaining notes are on the crystal's structure and ground state.", "The Mn ions lie on a symmetry axis and, by a rough count from the net moment, may have their d level partly filled. Uniform strains that split it led to no clearly lower state, but no run started from a Jahn–Teller distortion that alternates from ion to ion. So r²SCAN+U could have missed a gap that needs such a distortion, or an order of the orbitals or charges.", "The electrons with a U may settle in several states, and this is the lowest that a search found in this cell.", "The crystal comes out as a metal with its U, which suits insulators: a U favours moments, and an order of charges or orbitals that would open a gap can be missed."]}, "run_times": {"this_property": ["Our DFT code, r²SCAN+U single point with density of states, 2 runs (10 atoms, 8×8×8 k-mesh, 15×15×15 k-mesh for the density of states, spin-polarised): 16 to 19 s each on 16 vCPUs (AMD EPYC).", "Of these, the runs added for the analysis of the shells (methods run: r²SCAN+U) used 4.3 vCPU-minutes.", "Of these, the runs added for the analysis of the Fermi level (methods run: r²SCAN+U) used 5.1 vCPU-minutes.", "A calculation may also rest on runs that weren't added for it."]}}